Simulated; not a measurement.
{"formula": "TaWO5", "space_group": "C2/c", "property": "surface energy and band edges", "of": {"face": "(1 1 -1)", "terminations": ["O, with Ta at 0.61 Å beneath it as cut", "O, with W at 0.48 Å beneath it as cut"]}, "method": {"name": "r²SCAN+U (U = 3 eV on W) on a slab", "program": "dft"}, "notes": ["Those differ slightly, which adds to the error of any difference between the runs, and can by itself fail a check.", "The cut isn't flat, but goes round some atoms.", "The cut breaks 7.9 Ta–O (2.05 to 2.37 Å) and 7.9 W–O (1.87 to 2.02 Å) bonds per nm², for the two new faces together.", "The slab's two sides differ, so its energy and stress are their means, and any pair of numbers is in the order of the terminations.", "With a U, the d or f electrons at a face may have several states, and no other was sought.", "The slab is bare and stoichiometric. A learned potential (PET-OMat) chose its cut.", "The values leave out spin–orbit coupling.", "The remaining notes are on the crystal's structure and ground state.", "The gap in r²SCAN+U may be too narrow, but a U on Mo or W can also open a gap in a crystal that is really a metal.", "The magnetic orders were compared without spin–orbit coupling, which is strong on W, and can change which is lowest.", "r²SCAN+U can choose the wrong magnetic order, or give one to a crystal that really has none.", "A U can give moments to a compound with one d electron that really has none, as it does the metal SrVO₃, and VO₂, whose ions really pair."], "caution": "Some of these results are doubtful; see the notes after them.", "values": {"mean_surface_energy_J_per_m2": null, "ionisation_energy_eV": null, "electron_affinity_eV": null}, "structure": {"cell": {"a": 8.41, "b": 6.267, "c": 7.117, "beta": 114.77}, "sites": [["Ta", "4e", 0, 0.4714, 0.25], ["W", "4a", 0, 0, 0], ["O", "4e", 0, 0.1437, 0.25], ["O", "8f", 0.0148, 0.3159, 0.9545], ["O", "8f", 0.244, 0.0287, 0.6309]], "relaxed_in": "r²SCAN+U (U = 3 eV on W)", "starting_structure": "a calculated one from the Alexandria database", "slab": {"atoms": 140, "thickness_A": 22.5, "surface_cell": {"a": 8.44, "b": 9.48, "gamma": 71.4}}}, "ground_state": {"method": "r²SCAN+U", "program": "dft", "energy_above_hull_meV_per_atom": 29, "magnetic_order": "antiferromagnetic"}, "notes_on_the_results": {"notes": ["As cut, the slab has an electric field inside, from a polar cut or from charge that passes between its sides, and it wasn't relaxed. Another termination of this face needn't have one. Such a field tilts a slab's levels, and makes its energy depend on its thickness. So its figures are unreliable, and none is given as a value."], "on_the_method": {"known_error": "None applies, since it gives no value."}}, "run_times": {"this_property": ["The learned potential PET-OMat, first guess at the structure, which DFT may not use (28 atoms): 13 s on 4 vCPUs (AMD EPYC).", "The learned potential PET-OMat, screening and relaxations of candidate slabs, 4 runs: from 2.3 min (at most 96 atoms, 1 face) to 16 min (at most 200 atoms, 6 faces) on 16 vCPUs, summing to 34 min.", "r²SCAN+U relaxation in a fixed cell, 10 runs (spin-polarised): from 48 s (28 atoms, 32 k-points, 7 steps) to 7.6 min (84 atoms, 12 k-points, cell with vacuum, 11 steps) on 16 vCPUs (AMD EPYC), summing to 34 min.", "r²SCAN+U relaxation in a fixed cell, 2 runs (spin-polarised, cell with vacuum): 9.0 min (112 atoms, 16 k-points, 8 steps) and 31 min (168 atoms, 9 k-points, 16 steps) on 32 vCPUs (AMD EPYC).", "r²SCAN+U single point, 17 runs (spin-polarised): from 16 s (28 atoms, 48 k-points) to 6.3 min (168 atoms, 9 k-points, cell with vacuum) on 16 vCPUs (AMD EPYC), summing to 35 min.", "r²SCAN+U single point, 3 runs (spin-polarised, cell with vacuum): from 10 min (112 atoms, 36 k-points) to 63 min (140 atoms, 42 k-points) on 32 vCPUs, summing to 88 min.", "r²SCAN+U single point with band energies, 3 runs (spin-polarised, cell with vacuum): from 4.8 min (84 atoms, 20 k-points, bands at 20 k-points) to 14 min (168 atoms, 9 k-points, bands at 14 k-points) on 16 vCPUs (AMD EPYC), summing to 29 min.", "r²SCAN+U single point with band energies (28 atoms, 24 k-points, bands at 1 k-point, spin-polarised): 28 s on 4 vCPUs (AMD EPYC).", "HSE06 single point with band energies (28 atoms, 24 k-points, bands at 5 k-points, spin-polarised): 1.8 min on 16 vCPUs (AMD EPYC).", "PBEsol+U single point, 2 runs (28 atoms, 8 k-points, spin-polarised): 14 s each on 4 vCPUs (AMD EPYC).", "PBEsol+U search for the lowest filling of the orbitals (28 atoms, 8 k-points, spin-polarised, light settings): 77 s on 4 vCPUs (AMD EPYC).", "HSE06 single point with band energies (28 atoms, 24 k-points, bands at 5 k-points, spin-polarised): 5.4 min on 16 vCPUs (AMD EPYC).", "HSE06 single point, 2 runs (4 k-points, spin-polarised, cell with vacuum): 88 min (84 atoms) and 2.7 h (112 atoms) on 32 vCPUs.", "HSE06 single point (56 atoms, 6 k-points, spin-polarised, cell with vacuum): 44 min on 16 vCPUs (AMD EPYC).", "r²SCAN+U relaxation in a fixed cell (112 atoms, 4 k-points, spin-polarised, cell with vacuum, 17 steps): 1.8 h on 16 vCPUs (AMD EPYC).", "r²SCAN+U single point, 2 runs (84 atoms, 12 k-points, spin-polarised, cell with vacuum): 16 to 21 min each on 16 vCPUs (AMD EPYC).", "r²SCAN+U single point (140 atoms, 9 k-points, spin-polarised, cell with vacuum): 30 min on 32 vCPUs (AMD EPYC).", "Together these used 304 vCPU-hours.", "These runs were for 6 cuts of its faces together."]}}